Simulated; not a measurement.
{"formula": "SnIrO4", "space_group": "Cmmm", "property": "magnetic ordering temperature, exchange couplings and magnons", "method": {"name": "r²SCAN linear response, with a classical Monte Carlo", "program": "The DFT code and UppASD 6.0.2"}, "notes": ["These values belong to the calculated collinear order, which may well not be the real one, and another order would have others.", "The spins are turned slightly, with all the electrons free to relax, and the energy is mapped on E = −Σ J e·e over pairs of unit vectors, so a positive J favours parallel spins.", "The Curie–Weiss temperature is much rougher than an ordering temperature, and can have the wrong sign where couplings compete.", "A coupling's neighbours are the number of such pairs that an atom of its first site has, on average.", "An element's sites are numbered as they come in the structure.", "The values leave out spin–orbit coupling.", "The remaining notes are on the crystal's structure and ground state.", "Without a U, r²SCAN can turn an insulating oxide or halide with moments into a metal.", "The magnetic orders were compared without spin–orbit coupling, which is strong on Ir, and can change which is lowest.", "r²SCAN can give a metal moments that are too large, or that the real one lacks, and can choose the wrong order."], "caution": "Some of these results are doubtful; see the notes after them.", "structure": {"cell": {"a": 6.565, "b": 6.562, "c": 3.196}, "sites": [["Sn", "2a", 0, 0, 0], ["Ir", "2c", 0.5, 0, 0.5], ["O", "4g", 0.3161, 0, 0], ["O", "4j", 0, 0.1966, 0.5]], "relaxed_in": "r²SCAN", "starting_structure": "a calculated one from the Open Quantum Materials Database"}, "values": {"neel_temperature_K": 85, "mean_field_temperature_K": 253, "curie_weiss_temperature_K": 194, "model_keeps_the_order": true, "magnon_bandwidth_meV": 337, "fastest_magnon_speed_km_per_s": 18, "mean_spins_with_what_they_induce_μB": {"Ir": 0.92}, "chief_couplings": [{"pair": "Ir–Ir", "distance_Å": 3.2, "neighbours": 2, "spins": "parallel", "J_meV": 35.5}, {"pair": "Ir–Ir", "distance_Å": 4.64, "neighbours": 4, "spins": "half opposed", "J_meV": -0.8}, {"pair": "Ir–Ir", "distance_Å": 5.63, "neighbours": 4, "spins": "parallel", "J_meV": 0.42}, {"pair": "Ir–Ir", "distance_Å": 5.63, "neighbours": 4, "spins": "opposed", "J_meV": 0.09}, {"pair": "Ir–Ir", "distance_Å": 6.39, "neighbours": 2, "spins": "parallel", "J_meV": -6.7}, {"pair": "Ir–Ir", "distance_Å": 6.56, "neighbours": 2, "spins": "opposed", "J_meV": -1.1}, {"pair": "Ir–Ir", "distance_Å": 6.56, "neighbours": 2, "spins": "opposed", "J_meV": 0.0}, {"pair": "Ir–Ir", "distance_Å": 7.3, "neighbours": 4, "spins": "opposed", "J_meV": -0.49}, {"pair": "Ir–Ir", "distance_Å": 7.3, "neighbours": 4, "spins": "opposed", "J_meV": -0.12}]}, "ground_state": {"method": "r²SCAN", "program": "dft", "energy_above_hull_meV_per_atom": 94, "magnetic_order": "antiferromagnetic"}, "notes_on_the_results": {"notes": ["An oxide or a halide without a gap is often a false metal, whose couplings can be far from the real crystal's.", "In this calculation it is a metal. The moment on O1 (0.12 μB) counts as induced, and not as a spin. Induced moments are by Hirshfeld's partitioning.", "All of one atom's couplings add up to: Ir +63.5 meV. In such a sum each counts as positive where it favours this order. The model fades them out between 12 and 24 Å, and each sum is of the faded ones, though the chief couplings are given whole. Pairs that the crystal's symmetry relates have different couplings in this order, which no Heisenberg model on a rigid lattice would give. The couplings are therefore averaged, and then add up to: Ir +65.5 meV. In the model, parallel spins lie 7.6 meV per spin above this order, with the structure held.", "In the model this order is stable against every small turn, so no spiral, canting or other order lies lower. That is for the averaged couplings. With those that were calculated, a small turn lowers this order's energy. But the DFT code, with all the couplings that its k-mesh gives and none faded out, warned that the order is unstable. So it is doubtful that the order holds, though the model keeps it.", "Moments this small change their size as they turn, which the model leaves out, so the temperatures may be wrong by a factor of two or more.", "The magnons are from linear spin-wave theory without anisotropy. The long waves' speed in the slowest direction couldn't be settled. The higher magnons would be broadened by the electrons' spin flips. The model holds these small moments at a fixed size, so its magnons may be far off.", "The response is on a k-mesh of 648 points, with a smearing of 0.1 eV.", "A metal's distant couplings converge slowly. In our test on 142 metals of up to 16 atoms, by the force theorem, a k-mesh 1.5 times as fine, with the couplings faded out by 36 Å, changed the mean-field temperature by a median 1%. It changed those stiffnesses and magnon speeds that we would give as values by a median 3%, and one in ten by over 14%, and it reversed the order's stability against small turns in 9 of the metals.", "The remaining notes are on the crystal's structure and ground state.", "The gap with spin–orbit coupling isn't given, since it didn't pass our checks."]}, "run_times": {"this_property": ["r²SCAN single point (12 atoms, 96 k-points, spin-polarised, light settings): 11 s on 4 vCPUs (AMD EPYC).", "r²SCAN single point with exchange couplings (12 atoms, 648 k-points, spin-polarised): 6.2 min on 8 vCPUs (Intel Xeon).", "UppASD, classical Heisenberg Monte Carlo temperature scan with the model's ground state and spin waves (2 spins and 830 couplings per cell, supercells of some thousands of spins): 5.3 min on 2 vCPUs (AMD EPYC).", "Together these used 61 vCPU-minutes."]}}